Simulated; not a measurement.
{"formula": "BaZnPF", "space_group": "P4/nmm", "property": "point defect", "of": {"defect": "interstitial H"}, "method": {"name": "HSE06 supercell at one k-point, with the atoms held where r²SCAN left them after a search in PBEsol, and corrected for its size", "program": "VASP 6.6.1, with our DFT code for the band gap and the permittivities, and pydefect 0.10.1 for the correction", "known_error": "Hydrogen's levels were 0.09 eV from measured ones on average in eight semiconductors."}, "notes": ["Charges from +1 to −1 were calculated, in a supercell of 64 atoms whose images lie 11.7 Å apart. There, at one mean-value k-point, away from Γ, VASP relaxed eleven defect structures with PBEsol, and then, with r²SCAN, the best at each charge that the defect held. A relaxation stops, often at its first step in the second functional, once it is predicted to gain under 4 meV more in the first or 8 meV in the second, and that gain is counted. One that runs out of steps may have up to 50 meV left. The size correction (after Kumagai and Oba) uses a static permittivity of 12.8 to 17.4 by axis.", "Only its likeliest places were calculated, so a lower one may have been missed. Only the nearest neighbours are listed, so longer bonds may be left out.", "A shallow level's depth isn't the hybrid's own, since the model takes its mass and permittivity from the study in r²SCAN."], "caution": "Some of these results are doubtful; see the notes after them.", "values": {"host_band_gap_eV": 1.23, "stable_charges": [1, 0], "transition_levels": [{"charges": "+1/0", "above_valence_band_eV": 1.21, "below_conduction_band_eV": 0.01, "kind": "shallow donor"}]}, "structure": {"origin_choice": 2, "cell": {"a": 4.141, "c": 9.497}, "sites": [["Ba", "2c", 0.25, 0.25, 0.3312], ["Zn", "2a", 0.75, 0.25, 0], ["P", "2c", 0.25, 0.25, 0.8531], ["F", "2b", 0.75, 0.25, 0.5]], "relaxed_in": "r²SCAN", "starting_structure": "a measured one from the Crystallography Open Database"}, "ground_state": {"method": "r²SCAN", "program": "our DFT code", "energy_above_hull_meV_per_atom": 0, "magnetic_order": "none"}, "notes_on_the_results": {"notes": ["VASP then ran HSE06 on two of the defect's structures and on the perfect cell, with the atoms held. Those are the states that were stable in r²SCAN or might become so, and the hybrid hasn't tested any other charge. The valence-band top is the perfect cell's highest level, moved by r²SCAN's step from its k-point to the true top, and the gap of 1.2 eV is HSE06's by our DFT code.", "As the Fermi level rises through the gap, the defect's charge goes from +1 to 0. (+1/0) is shallow: no deeper state of its electron was found, and a hydrogen-like model with a calculated band mass of 0.26 free-electron masses binds it by roughly 0.014 eV. No negative state was found to be stable in the gap.", "Counting from the valence-band top, the study from r²SCAN's energies, in the same gap, has (+1/0) shallow, about 0.014 eV from the conduction-band bottom by a hydrogen-like model.", "At a charge of +1, it has 1 P at 1.45 Å.", "In HSE06 some of the charge is in a band at a charge of 0, so that state is left out.", "These further numbers aren't settled. A state at a charge of 0 isn't counted, since some of the charge is in a band. If it is counted, then by HSE06's own states, at +1 and 0, (+1/0) lies 0.25 eV inside the conduction band. The energy of so spread an electron depends on the cell. At its one k-point, the perfect crystal's lowest empty level lies 0.51 eV above the conduction-band bottom, and the electron gains up to 0.10 eV by exchange with itself.", "The remaining notes are on the crystal's structure and ground state.", "At its size, the gap in r²SCAN is typically 20 to 40% too narrow, by our tests, and can be under half the real one."]}, "run_times": {"this_property": ["Our DFT code, r²SCAN single point (8 atoms, 64 k-points): 8 s on 4 vCPUs (AMD EPYC).", "Our DFT code, HSE06 single point (8 atoms, 147 k-points): 25 s on 16 vCPUs (Intel Xeon).", "Our DFT code, r²SCAN single point with band energies (8 atoms, 147 k-points, bands at 4 k-points): 6 s on 4 vCPUs (Intel Xeon).", "Our DFT code, r²SCAN DFPT Γ-point phonons, permittivity and Born charges with their ground state (8 atoms, 256 k-points, further k-points of its own for the field's response): 48 s on 16 vCPUs (AMD EPYC).", "pydefect, finite-size charge corrections, 12 runs: 2 to 4 s each on 4 vCPUs, summing to 26 s.", "Its runs, timed or not, include those on the perfect crystal, and the semilocal search for the defect's structures."]}}